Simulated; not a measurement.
{"formula": "BiSb3Se6", "space_group": "P2_1/m", "property": "point defect", "of": {"defect": "Se on Sb's site", "site": ["Sb", "2e", 0.3521, 0.25, 0.9323]}, "method": {"name": "HSE06 supercell at one k-point, with the atoms held where r²SCAN+rVV10 left them after a search in PBEsol, and corrected for its size", "program": "VASP 6.6.1, with our DFT code for the band gap and the permittivities, and pydefect 0.10.1 for the correction"}, "notes": ["Charges from +1 to −1 were calculated, in a supercell of 60 atoms whose images lie 11.9 Å apart. There, at one mean-value k-point, away from Γ, VASP relaxed 13 defect structures with PBEsol, and then, with r²SCAN+rVV10, the best at each charge that the defect held. A relaxation stops, often at its first step in the second functional, once it is predicted to gain under 4 meV more in the first or 8 meV in the second, and that gain is counted. One that runs out of steps may have up to 50 meV left. The size correction (after Kumagai and Oba) uses a static permittivity of 31 to 135 by axis. Of three sites it is on the one that is lowest at a charge of +1, by 0.01 and 0.05 eV in PBEsol. Its other charges were started only there, and on another site its levels may differ.", "Only the nearest neighbours are listed, so longer bonds may be left out.", "The remaining notes are on the crystal's structure and ground state.", "The ground state's band edges weren't searched for again with spin–orbit coupling, so its gap with that may be too wide. The ground state's two gaps alone don't show whether spin–orbit coupling has inverted the bands.", "Without spin–orbit coupling, the gap in r²SCAN+rVV10 of a compound of Pb, Bi or Po can be far wider than the real one, as it is in PbTe and Bi₂Te₃.", "With spin–orbit coupling a gap in r²SCAN+rVV10 is usually too narrow, unless the bands are inverted, so it needn't be nearer the real one than the gap without."], "values": {"host_band_gap_eV": 0.83, "stable_charges": [1, -1], "transition_levels": [{"charges": "+1/-1", "above_valence_band_eV": 0.18, "below_conduction_band_eV": 0.64}]}, "structure": {"cell": {"a": 11.912, "b": 4.034, "c": 12.282, "beta": 105.68}, "sites": [["Bi", "2e", 0.1757, 0.25, 0.4963], ["Sb", "2e", 0.3521, 0.25, 0.9323], ["Sb", "2e", 0.5865, 0.25, 0.6448], ["Sb", "2e", 0.9426, 0.25, 0.1678], ["Se", "2e", 0.1313, 0.25, 0.9836], ["Se", "2e", 0.2521, 0.25, 0.2946], ["Se", "2e", 0.5859, 0.25, 0.9066], ["Se", "2e", 0.6128, 0.25, 0.4397], ["Se", "2e", 0.7589, 0.25, 0.2428], ["Se", "2e", 0.975, 0.25, 0.6204]], "relaxed_in": "r²SCAN+rVV10", "starting_structure": "a calculated one from the Alexandria database"}, "ground_state": {"method": "r²SCAN+rVV10", "program": "our DFT code", "energy_above_hull_meV_per_atom": 23, "magnetic_order": "none"}, "notes_on_the_results": {"notes": ["VASP then ran HSE06 on four of the defect's structures and on the perfect cell, with the atoms held. Those are the states that were stable in r²SCAN or might become so, and the hybrid hasn't tested any other charge. The valence-band top is the perfect cell's highest level, moved by r²SCAN's step from its k-point to the true top, and the gap of 0.8 eV is HSE06's by our DFT code. These values leave out spin–orbit coupling, which narrows the ground state's gap by 0.24 eV.", "As the Fermi level rises through the gap, the defect's charge goes from +1 to −1. (+1/−1) lies 0.18 eV above the valence-band top and 0.64 eV below the conduction-band bottom. It takes more than one electron at once (negative U), and there the charge 0 lies 0.15 eV higher.", "Counting from the valence-band top, the study from r²SCAN+rVV10's energies, in the same gap, has (+1/−1) at 0.26 eV.", "At a charge of +1, it has 6 Se at 2.60 to 2.81 Å, where Sb had 6 Se at 2.78 to 2.98 Å. At a charge of −1, it has 4 Se at 2.52 to 2.82 Å, where Sb had 6 Se at 2.78 to 2.98 Å (of which 2 Se are now 3.40 to 3.53 Å away), and one Se atom has moved 0.7 Å away from the defect's site."], "on_the_method": {"known_error": "This sort of defect wasn't checked systematically, but donors' levels deeper than 0.1 eV were 0.3 eV from measured ones on average, and anion vacancies' 0.5 eV."}}, "run_times": {"this_property": ["Our DFT code, r²SCAN single point, 2 runs (20 atoms): 9 s (18 k-points) and 41 s (72 k-points) on 4 vCPUs.", "Our DFT code, r²SCAN single point with band energies, 2 runs (20 atoms, 48 k-points): 61 s (bands at 26 k-points) and 90 s (bands at 101 k-points) on 4 vCPUs (Intel Xeon 6975P-C).", "Our DFT code, r²SCAN single point with band energies (20 atoms, 48 k-points, bands at 53 k-points): 3 s on one H100 GPU.", "Our DFT code, HSE06 single point with band energies (20 atoms, 36 k-points, bands at 7 k-points): 2.4 h on 32 vCPUs (Intel Xeon).", "Our DFT code, r²SCAN single point with band energies (20 atoms, 36 k-points, bands at 4 k-points): 65 s on 4 vCPUs (Intel Xeon).", "Our DFT code, r²SCAN DFPT Γ-point phonons, permittivity and Born charges with their ground state (20 atoms, 48 k-points, 144-point k-mesh for the density and further k-points of its own for the field's response): 6.9 min on 16 vCPUs (AMD EPYC).", "Our DFT code, r²SCAN DFPT Γ-point phonons with their ground state (20 atoms, 180 k-points): 5.4 min on 16 vCPUs (AMD EPYC).", "pydefect, finite-size charge corrections, 17 runs: 2 to 4 s each on 4 vCPUs, summing to 37 s.", "Its runs, timed or not, include those on the perfect crystal, and the semilocal search for the defect's structures."]}}